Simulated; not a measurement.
{"formula": "SrLaO2At", "space_group": "P2_1/m", "property": "spin–orbit splittings at the band edges", "method": {"name": "r²SCAN with spin–orbit coupling", "program": "dft", "known_error": "In our tests on 11 semiconductors with no atom heavier than tellurium, r²SCAN's split-off energies were typically 5% under the measured ones (in Carrier and Wei, arXiv:cond-mat/0403409), while its gaps are usually too narrow, and its spin splittings have had only one test against measurement (Sakano et al., arXiv:1205.3005)."}, "notes": ["The bands, and so the gap, were made self-consistent with spin–orbit coupling, with no atom moved.", "The crystal has an inversion, which with time reversal keeps every level twofold, so no band's spins are split.", "The remaining notes are on the crystal's structure and ground state.", "Nearly all the compounds of At from which the hull is built are copies of like elements' compounds, so a missing competing phase is likelier than usual.", "Spin–orbit coupling, left out unless a result names it, is strong in At. In our r²SCAN tests it raised four astatides' formation energies by 0.2 eV per At atom, lowered KAtF₄'s by as much, and narrowed the astatides' gaps by up to 0.9 eV.", "The gap in r²SCAN+rVV10 is typically 20 to 30% too narrow, by our tests.", "With spin–orbit coupling a gap in r²SCAN+rVV10 is usually too narrow, so it needn't be nearer the real one than the gap without."], "structure": {"cell": {"a": 7.493, "b": 4.369, "c": 8.384, "beta": 105.73}, "sites": [["Sr", "2e", 0.1476, 0.25, 0.4156], ["La", "2e", 0.1441, 0.25, 0.904], ["O", "2e", 0.9817, 0.25, 0.1083], ["O", "2e", 0.9955, 0.25, 0.6378], ["At", "2e", 0.5442, 0.25, 0.2606]], "relaxed_in": "r²SCAN+rVV10", "starting_structure": "a guess, made by putting other elements into another crystal's structure, with its cell estimated from like compounds, by learned potentials and a fit to DFT's volumes"}, "values": {"r²SCAN_gap_without_the_coupling_eV": 3.72, "r²SCAN_gap_with_the_coupling_eV": 3.08, "valence_top_at": "Γ", "conduction_bottom_at": "Γ", "valence_spin_splitting_meV": 0, "valence_spin_splitting_coefficient_α_eV_Å": 0, "conduction_spin_splitting_meV": 0, "conduction_spin_splitting_coefficient_α_eV_Å": 0}, "ground_state": {"method": "r²SCAN+rVV10", "program": "dft", "energy_above_hull_meV_per_atom": 0, "magnetic_order": "none"}, "notes_on_the_results": {"notes": ["Without the coupling, neither edge is a threefold level that lies clear of the other bands, so no split-off energy is given."]}, "run_times": {"this_property": ["r²SCAN single point, 2 runs (10 atoms): 11 s (36 k-points) and 25 s (140 k-points) on 4 vCPUs (Intel Xeon).", "r²SCAN single point with band energies (10 atoms, 36 k-points, bands at 96 k-points): 15 s on 16 vCPUs (Intel Xeon).", "r²SCAN single point with band energies (10 atoms, 36 k-points, bands at 5 k-points): 9 s on 4 vCPUs (Intel Xeon).", "r²SCAN+SOC single point with band energies (10 atoms, 36 k-points, with a search for the band edges over many further k-points): 4.5 min on 16 vCPUs (Intel Xeon).", "Together these used 78 vCPU-minutes."]}}